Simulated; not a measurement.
{"material": "amorphous Ge₃₀As₁₃S₃₁Se₂₆", "family": "selector and phase-change alloys", "design": {"base": "Se", "second": "As", "second_percent": 13, "third": "Ge", "third_percent": 30, "fourth": "S", "fourth_percent": 31}, "nominal_atomic_percent": {"As": 13.0, "Ge": 30.0, "S": 31.0, "Se": 26.0}, "method": "One cell of this glass, which learned potentials quenched from the melt and DFT then relaxed. One cell's values scatter about the glass's. The melts were cooled under a load, which was chosen to bring six trial glasses near their measured densities. So fast a quench leaves more disorder than a real glass has, and the composition may really crystallise or unmix. VASP then calculated the cells in r²SCAN+rVV10 at one k-point, without spin. A cell counts as relaxed if no force is over 0.15 eV/Å. A learned potential proposes how the ions follow a strain or a field, and directions in which it slides are pinned. That can leave one cell's modulus a fifth too high. The moduli are Voigt's averages, an upper bound. Neighbours are counted within 0.4 Å of the sum of their covalent radii but not across four-membered rings, and their means are over the atoms. The mean bond length averages each kind of bond's median. The formation energy is from the elements' crystals and molecules, whose runs had their own cutoff and k-meshes, with no correction. The electrons' responses are plain r²SCAN's. The spectrum is of independent electrons on a finer mesh, with the empty bands raised by HSE06's shift. Tauc's line is fitted where α is 100,000 to 400,000 per cm. The index is at 1550 nm, from that spectrum alone. The index leaves out the defects' absorption, below the Tauc gap or under 0.25 eV in r²SCAN. A nearly gapless cell's index can be a fifth from the others'.", "check_against_measurements": {"summary": "Against measurements on chalcogenide films and glasses, this method's mean error, and its root-mean-square error in a change, were: density 3% low and 4% (32 cases, and 1 with no value); Young's modulus 14% low and 20% (32 cases); index 7% high and 11% (18 cases); dielectric constant κ 4% high and 24% (8 cases, and 2 with no value); Tauc gap 22% low and 29% (27 cases). Over amorphous materials of all sorts, they were 1% high and 2% for 50 bond lengths, and 1% high and 13% for 53 coordination numbers. Between like materials the Tauc gap did no better than predicting no change. There were too few cases to judge dielectric constant κ. No formation energy or thermal conductivity was compared.", "properties": {"density": {"bar": "met", "least_change_taken_as_resolved": "10%"}, "Young's modulus": {"bar": "missed, with an error in a change of 20%, against a bar of 13% and 44% for predicting no change", "least_change_taken_as_resolved": "22%"}, "refractive index": {"bar": "missed, with an error in a change of 11%, against a bar of 3.5% and 22% for predicting no change", "least_change_taken_as_resolved": "13%"}, "mean bond length": {"bar": "missed, with an error in a change of 2.7% among films, against a bar of 2% and 22% for predicting no change", "least_change_taken_as_resolved": "4%"}, "mean coordination number": {"bar": "missed, with an error in a change of 13% (15% among films), against a bar of 10% and 69% for predicting no change", "least_change_taken_as_resolved": "17%"}}, "failed": {"Tauc gap, between like materials": "an error in a change of 29%, against a bar of 9% and 24% for predicting no change"}}, "atoms_in_the_cell": {"As": 12, "Ge": 29, "S": 30, "Se": 25}, "density_g_per_cm3": 3.72, "youngs_modulus_gpa": 21.426, "mean_coordination": 2.729, "mean_bond_length_angstrom": 2.34, "formation_energy_ev_per_atom": -0.181, "static_dielectric_constant": 9.089, "refractive_index": 2.6, "tauc_gap_ev": 1.461, "bulk_modulus_gpa": 15.059, "shear_modulus_gpa": 8.483, "electronic_dielectric_constant": 6.385, "hse06_gap_between_levels_at_gamma_ev": 1.431, "failures": [], "structure_from_the_learned_potential": {"cubic_cell_side_angstrom": 13.852, "positions_angstrom": {"As": [[4.439, 7.03, 10.243], [10.629, 3.324, 3.716], [8.207, 4.599, 13.225], [2.659, 11.548, 3.424], [8.834, 12.784, 9.473], [2.427, 10.866, 10.724], [4.196, 4.546, 10.357], [3.212, 2.463, 7.034], [3.54, 4.966, 6.84], [10.163, 8.358, 0.942], [2.168, 4.918, 8.898], [2.606, 10.339, 8.264]], "Ge": [[12.36, 6.533, 12.437], [3.24, 0.052, 12.016], [11.419, 10.871, 5.658], [3.186, 2.443, 0.692], [12.034, 13.832, 3.553], [10.483, 3.813, 0.03], [13.282, 10.59, 2.449], [8.361, 4.394, 10.747], [11.862, 7.395, 5.952], [9.621, 10.904, 12.38], [10.736, 13.423, 7.039], [5.448, 7.232, 2.721], [6.379, 4.131, 9.202], [7.124, 9.106, 10.278], [3.967, 1.752, 3.951], [4.488, 12.674, 5.787], [13.368, 5.013, 4.859], [5.062, 10.477, 8.578], [7.737, 7.551, 4.473], [6.614, 0.218, 12.746], [9.551, 1.637, 2.281], [5.862, 11.833, 13.648], [6.986, 2.502, 13.832], [0.997, 8.026, 10.437], [8.631, 1.376, 8.791], [6.241, 10.606, 2.946], [12.26, 9.568, 0.405], [2.946, 4.76, 3.34], [9.121, 5.065, 7.489]], "S": [[6.816, 5.495, 7.523], [12.646, 5.645, 7.008], [3.688, 0.717, 2.02], [4.568, 10.666, 4.59], [5.53, 7.43, 4.957], [6.593, 2.062, 8.273], [2.094, 2.093, 5.112], [10.235, 7.135, 12.87], [4.874, 3.781, 3.863], [2.018, 5.65, 5.222], [0.32, 10.103, 10.807], [6.603, 8.932, 8.09], [8.684, 9.94, 0.296], [1.986, 1.733, 12.823], [7.421, 2.198, 2.194], [5.797, 10.883, 10.682], [4.986, 3.622, 0.063], [12.666, 7.105, 3.951], [12.979, 6.829, 10.296], [9.465, 11.722, 6.326], [10.914, 4.78, 2.032], [3.557, 12.345, 13.558], [12.581, 12.923, 5.713], [5.564, 12.496, 7.681], [10.584, 1.597, 0.319], [11.787, 11.243, 12.816], [9.923, 13.403, 3.048], [12.568, 2.096, 3.871], [5.552, 0.595, 5.014], [11.332, 10.294, 3.54]], "Se": [[9.449, 9.622, 10.391], [1.953, 8.044, 8.233], [8.969, 13.317, 11.872], [8.167, 9.839, 4.027], [5.301, 9.184, 1.365], [6.423, 7.265, 11.617], [9.598, 6.121, 9.719], [9.766, 2.476, 10.509], [11.247, 12.954, 9.284], [9.37, 7.383, 6.309], [12.484, 9.395, 7.123], [5.218, 0.811, 10.925], [2.729, 7.38, 11.941], [13.773, 7.765, 0.034], [9.882, 1.691, 6.715], [7.615, 6.238, 2.479], [6.542, 12.691, 2.076], [2.146, 12.601, 5.533], [3.435, 6.486, 1.848], [1.824, 13.145, 10.271], [1.304, 2.709, 8.46], [1.289, 9.566, 3.542], [13.766, 12.926, 2.209], [12.41, 4.175, 12.55], [1.468, 3.632, 1.875]]}}, "structure_relaxed_by_dft": {"cubic_cell_side_angstrom": 13.842, "positions_angstrom": {"As": [[4.467, 7.142, 10.247], [10.593, 3.278, 3.763], [8.233, 4.605, 13.16], [2.731, 11.412, 3.427], [8.667, 12.808, 9.548], [2.48, 10.881, 10.651], [4.285, 4.66, 10.284], [3.265, 2.488, 7.009], [3.665, 4.999, 6.71], [10.053, 8.3, 1.004], [2.275, 4.993, 8.764], [2.691, 10.341, 8.182]], "Ge": [[12.304, 6.554, 12.441], [3.317, 0.025, 12.003], [11.523, 10.723, 5.752], [3.19, 2.395, 0.682], [12.011, 13.789, 3.613], [10.453, 3.805, 0.061], [13.249, 10.501, 2.564], [8.492, 4.411, 10.702], [12.092, 7.402, 6.233], [9.603, 10.873, 12.454], [10.546, 13.277, 6.977], [5.049, 7.361, 2.414], [6.504, 4.311, 9.167], [7.181, 9.121, 10.27], [4.02, 1.788, 3.891], [4.471, 12.726, 5.777], [13.457, 4.915, 5.054], [5.131, 10.498, 8.555], [7.399, 6.904, 4.331], [6.644, 0.213, 12.875], [9.523, 1.59, 2.316], [5.915, 11.768, 13.697], [6.986, 2.532, 0.002], [1.002, 8.082, 10.459], [8.498, 1.384, 8.798], [6.308, 10.5, 2.981], [12.186, 9.519, 0.53], [2.904, 4.804, 3.215], [9.359, 5.337, 7.417]], "S": [[6.972, 5.649, 7.474], [12.981, 5.634, 7.221], [3.787, 0.674, 1.988], [4.594, 10.692, 4.672], [5.049, 7.295, 4.606], [6.508, 2.211, 8.299], [2.146, 2.118, 5.087], [10.17, 7.14, 12.875], [4.87, 3.844, 3.711], [2.051, 5.679, 5.153], [0.35, 10.174, 10.8], [6.686, 8.961, 8.073], [8.568, 9.874, 0.305], [2.004, 1.67, 12.793], [7.416, 2.249, 2.24], [5.827, 10.88, 10.684], [4.969, 3.62, 0.044], [12.718, 6.955, 4.151], [12.983, 6.864, 10.318], [9.49, 11.383, 6.421], [10.825, 4.764, 2.095], [3.582, 12.273, 13.511], [12.488, 12.907, 5.774], [5.521, 12.565, 7.708], [10.548, 1.578, 0.337], [11.767, 11.194, 12.906], [9.896, 13.337, 3.095], [12.559, 2.075, 3.92], [5.577, 0.669, 5.051], [11.287, 10.202, 3.618]], "Se": [[9.5, 9.693, 10.411], [1.995, 8.037, 8.247], [8.955, 13.3, 11.934], [7.997, 9.392, 4.072], [4.746, 9.542, 1.461], [6.443, 7.32, 11.652], [9.68, 6.193, 9.768], [9.91, 2.539, 10.258], [11.088, 13.044, 9.265], [9.807, 7.713, 6.601], [13.044, 9.524, 7.021], [5.313, 0.837, 11.003], [2.743, 7.454, 11.953], [13.723, 7.761, 0.061], [9.445, 1.422, 6.541], [7.089, 6.453, 1.833], [6.648, 12.618, 2.12], [2.139, 12.663, 5.452], [3.085, 6.422, 1.544], [1.978, 13.167, 10.157], [1.338, 2.785, 8.395], [1.284, 9.449, 3.58], [13.745, 12.84, 2.296], [12.387, 4.192, 12.569], [1.43, 3.455, 1.915]]}}, "run_times": ["melt and quench on a learned NEP in LAMMPS, and an anneal on PET-MAD-S 1.6, 6 runs (96 to 101 atoms): 1,089 to 2,146 s each on 4 vCPUs (AMD EPYC).", "r²SCAN+rVV10 relaxation in VASP, 6 runs (96 to 101 atoms): 768 to 3,635 s each on 16 vCPUs (AMD EPYC).", "r²SCAN response to a field in VASP, 3 runs (96 to 101 atoms): 3,006 to 3,530 s each on 16 vCPUs (AMD EPYC).", "r²SCAN+rVV10 force constants in VASP, 3 runs (96 to 101 atoms): 394 to 723 s each on 16 vCPUs (Intel Xeon).", "r²SCAN+rVV10 elastic constants in VASP, 6 runs (96 to 101 atoms): 779 to 9,885 s each on 16 vCPUs (AMD EPYC, Intel Xeon).", "HSE06 levels in VASP, 4 runs (96 to 101 atoms): 142 to 211 s each on 16 vCPUs (AMD EPYC).", "r²SCAN optical spectrum in VASP, 4 runs (96 to 101 atoms): 497 to 697 s each on 16 vCPUs (AMD EPYC, Intel Xeon).", "r²SCAN response to a field in VASP, with no result: 94 s on 16 vCPUs (AMD EPYC)."]}